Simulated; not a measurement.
{"formula": "Sr2ScGaS5", "space_group": "Cmc2_1", "property": "Bader charges", "method": {"name": "r²SCAN, with Bader's analysis of the density", "program": "our DFT code", "known_error": "In our tests on over 100 crystals, our DFT code's and VASP's mean charges of an element differed by 0.01 e in the median, and by about 0.3 e at most, in perchlorates, where our DFT code's match a calculation with all the electrons."}, "notes": ["Sites are numbered by element in the order of the structure's list, and are given only where an element's atoms differ by 0.05 e or more.", "A Bader charge is not an oxidation state: in a salt it's usually smaller, and in an alloy it also counts how the atoms share the space.", "Our own script averages the atoms' charges, and gives any maximum of the density on a bond between two like atoms of a non-metal or metalloid to those atoms.", "The remaining notes are on the crystal's structure and ground state.", "The gap in r²SCAN is typically 20 to 30% too narrow, by our tests."], "structure": {"cell": {"a": 3.861, "b": 17.436, "c": 12.265}, "sites": [["Sr", "4a", 0, 0.1177, 0], ["Sr", "4a", 0, 0.1299, 0.3634], ["Sc", "4a", 0, 0.2101, 0.6566], ["Ga", "4a", 0, 0.4404, 0.2476], ["S", "4a", 0, 0.0502, 0.6421], ["S", "4a", 0, 0.2919, 0.0191], ["S", "4a", 0, 0.3131, 0.3046], ["S", "4a", 0, 0.3509, 0.678], ["S", "4a", 0, 0.4989, 0.9062]], "relaxed_in": "r²SCAN", "starting_structure": "a calculated one from the Alexandria database"}, "values": {"mean_charges_e": {"Sr": 1.55, "Sc": 1.88, "Ga": 1.29, "S": -1.25}, "charges_of_unlike_sites_e": {"S1": -1.05, "S2": -1.36, "S3": -1.27, "S4": -1.39, "S5": -1.21}, "mean_basin_volumes_Å3": {"Sr": 18.5, "Sc": 10.3, "Ga": 12.2, "S": 29.4}}, "ground_state": {"method": "r²SCAN", "program": "our DFT code", "energy_above_hull_meV_per_atom": 13, "magnetic_order": "none"}, "run_times": {"this_property": ["Our DFT code, r²SCAN single point with Bader charges (18 atoms, 120 k-points): 50 s on 4 vCPUs (AMD EPYC)."]}}